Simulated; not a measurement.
{"formula": "SrRhPdSn2", "space_group": "P4/nmm", "property": "orbital make-up of the electronic states", "method": {"name": "r²SCAN, with Löwdin's projections of the states", "program": "our DFT code", "known_error": "In our tests on 61 crystals, our DFT code and VASP agreed within 0.05 eV on a centre and 1 point on a share nine times in ten, but another choice of orbitals often changes a share by 10 to 60% of itself, and typically moves a centre by 0.1 eV, or by 0.3 for an early metal's d and 0.7 for a metal's p."}, "notes": ["Our DFT code projects the states on free atoms' orbitals, made orthogonal by Löwdin's method, and our own script averages over energy, so counts and shares are approximate.", "A shell's centre is the mean energy of the middle 80% of its filled states, over all its element's atoms, and its marks are the means around their 10% and 90% points. Its count includes its share of the bonds, so a formally empty shell has one too.", "Energies are from the Fermi level, and states are counted down to −12 eV, or −17 for Sn 5s and Sn 5p. A shell may have gaps between its marks, so its centre is a mean and needn't be a level. Weight in a distant band can pull a mark far out, and the centre too.", "Densities of states are of both spins, and are converged to about 5%, except beside narrow peaks and in dips. Those at the Fermi level are averaged over about 0.1 eV, so beside a steep edge they take in its tail.", "The rest of the states lies in shells that aren't named, such as most elements' outer s, or in no orbital, as between the atoms. Most metals' empty p shells aren't projected on, so their neighbours' counts and shares take in part of that weight.", "The empty d shell of Sr is projected on for the shares, and not for the counts.", "The d shell of Sr is wide enough to take in part of the neighbours' states, so its weight at the Fermi level can be too high.", "These states are calculated without spin–orbit coupling, which would split Sn 5p."], "values": {"filled_shells": {"Rh 4d": {"electrons_per_atom": 8.6, "centre_eV": -2.3, "lower_mark_eV": -3.9, "upper_mark_eV": -1.0}, "Pd 4d": {"electrons_per_atom": 9.4, "centre_eV": -3.21, "lower_mark_eV": -4.3, "upper_mark_eV": -2.0}, "Sn 5s": {"electrons_per_atom": 1.5, "centre_eV": -7.68, "lower_mark_eV": -9.1, "upper_mark_eV": -3.1}, "Sn 5p": {"electrons_per_atom": 2.8, "centre_eV": -2.85, "lower_mark_eV": -5.1, "upper_mark_eV": -0.5}}, "states_at_the_fermi_level_per_eV_per_atom": 0.53, "mean_states_per_eV_per_atom_in_ranges_from_the_fermi_level": {"−1.5 to 0 eV": 0.55, "−0.3 to 0 eV": 0.55, "0 to 0.3 eV": 0.52, "0 to 1.5 eV": 0.44}, "shares_at_the_fermi_level_percent": {"Sn 5p": 40, "Rh 4d": 20, "Sr 4d": 19, "Pd 4d": 10, "Sn 5s": 4, "the rest": 7}, "states_at_the_fermi_level_per_eV_per_atom_of_its_element": {"Sr 4d": 0.49, "Rh 4d": 0.54, "Pd 4d": 0.25, "Sn 5s": 0.056, "Sn 5p": 0.53}}, "structure": {"origin_choice": 2, "cell": {"a": 4.707, "c": 10.286}, "sites": [["Sr", "2c", 0.25, 0.25, 0.2439], ["Rh", "2c", 0.25, 0.25, 0.6236], ["Pd", "2a", 0.75, 0.25, 0], ["Sn", "2b", 0.75, 0.25, 0.5], ["Sn", "2c", 0.25, 0.25, 0.8759]], "relaxed_in": "r²SCAN", "starting_structure": "a calculated one from the Open Quantum Materials Database"}, "ground_state": {"method": "r²SCAN", "program": "our DFT code", "energy_above_hull_meV_per_atom": 3, "magnetic_order": "none"}, "notes_on_the_results": {"notes": ["Within 1.5 eV of the Fermi level the density of states, per eV and atom and averaged over about 0.1 eV, is highest (0.67) at −0.85 eV. Within 1.5 eV of the Fermi level it is lowest (0.37) at +1.35 eV."]}, "run_times": {"this_property": ["Our DFT code, r²SCAN single point with density of states, 2 runs (10 atoms, 256 k-points, 1,372-point k-mesh for the density of states): 20 to 22 s each on 16 vCPUs (AMD EPYC).", "Of these, the runs added for the analysis of the shells (methods run: r²SCAN) used 5.9 vCPU-minutes.", "Of these, the runs added for the analysis of the Fermi level (methods run: r²SCAN) used 5.3 vCPU-minutes.", "A calculation may also rest on runs that weren't added for it."]}}